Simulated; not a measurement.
{"formula": "Sm3Ir", "space_group": "Pnma", "property": "surface energy and work function", "of": {"face": "(0 1 0)", "termination": "Sm, with SmIr at 1.79 Å beneath it as cut"}, "method": {"name": "r²SCAN on a slab", "program": "our DFT code", "known_error": "In our r²SCAN tests on four faces of Fe and Ni, work functions were 0.25 to 1.0 eV too low, and Fe's mean surface energy matched measurement; other magnets' are untested."}, "notes": ["The slab was started in the crystal's magnetic order, and no other was tried at the face.", "The surface stress is rough: in our test on one face of a metal, it went from 0.8 to 1.9 N/m with the mesh and the thickness.", "The cut breaks 29.7 Sm–Sm (3.62 to 3.72 Å) and 8.5 Sm–Ir (3.42 Å) bonds per nm², for the two new faces together.", "The slab is bare and stoichiometric. A learned potential (PET-OMat) chose its cut and starting positions, from which r²SCAN relaxed it. A reconstruction may have been missed, and no other thickness was tried.", "The values leave out spin–orbit coupling.", "The remaining notes are on the crystal's structure and ground state.", "Sm is calculated as trivalent, with its 4f electrons held in the core, so their moment and levels are left out. Its PAW file is pslibrary's, regenerated with an added f projector that was set by agreement with VASP.", "The ground state's values with spin–orbit coupling are our DFT code's without it, plus the changes that VASP finds in r²SCAN, since our DFT code can't add it with our PAW files that hold 4f electrons in the core."], "caution": "Some of these results are doubtful; see the notes after them.", "values": {"surface_energy_J_per_m2": 0.91, "work_function_eV": 2.78, "tensile_surface_stress_averaged_over_directions_N_per_m": 0.5, "outer_atoms_move_out_from_slab_middle_A": {"Sm": -0.17}}, "structure": {"cell": {"a": 7.28, "b": 9.674, "c": 6.478}, "sites": [["Sm", "4c", 0.0377, 0.25, 0.1402], ["Sm", "8d", 0.1724, 0.0655, 0.6755], ["Ir", "4c", 0.3815, 0.25, 0.9454]], "relaxed_in": "r²SCAN", "starting_structure": "a calculated one from the Materials Project", "slab": {"atoms": 32, "thickness_A": 19.3, "surface_cell": {"a": 6.48, "b": 7.28, "gamma": 90.0}}}, "ground_state": {"method": "r²SCAN", "program": "our DFT code", "energy_above_hull_meV_per_atom": 0, "magnetic_order_without_4f_moments": "ferromagnetic", "kind_of_order_is_decided_in_this_method": false}, "notes_on_the_results": {"notes": ["Those differ slightly, which adds to the error of any difference between the runs, and can by itself fail a check.", "The remaining notes are on the crystal's structure and ground state.", "DFT often gives a metal weak moments, outside its 4f shells, that the real one lacks, so this one's may not be real. In the real crystal, ordered 4f spins can induce such weak moments, and set their order."]}, "run_times": {"this_property": ["The learned potential PET-OMat, first guess at the structure, which DFT may not use (16 atoms): 8 s on 4 vCPUs (Intel Xeon).", "The learned potential PET-OMat, screening and relaxations of candidate slabs, 3 runs (at most 96 atoms): from 48 s (1 face) to 3.9 min (14 faces) on 16 vCPUs, summing to 5.5 min.", "Our DFT code, r²SCAN relaxation in a fixed cell, 3 runs (32 atoms, spin-polarised, cell with vacuum): from 2.5 min (30 k-points, 4 steps) to 5.8 min (20 k-points, 8 steps) on 16 vCPUs (AMD EPYC), summing to 12 min.", "Our DFT code, r²SCAN single point, 5 runs (spin-polarised): from 5.5 min (16 atoms, 486 k-points) to 25 min (32 atoms, 54 k-points, cell with vacuum) on 16 vCPUs, summing to 57 min.", "Our DFT code, r²SCAN single point (32 atoms, 48 k-points, spin-polarised, cell with vacuum): 15 min on 16 vCPUs (Intel Xeon).", "Together these used 24 vCPU-hours.", "These runs were for 3 cuts of its faces together."]}}